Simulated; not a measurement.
{"formula": "MnSe", "space_group": "P6_3mc", "property": "vacancy", "of": {"defect": "Mn vacancy", "charge": 0}, "method": {"name": "r²SCAN supercell, relaxed in a fixed cell", "program": "dft", "known_error": "In 25 pure metals the vacancy's energy was 0.3 eV from the measured one on average and up to 1.1 eV off, and five vacancies other than O's in compounds with a gap were 0.2 to 1.1 eV too low; no alloy or metallic compound was checked, and of magnetic compounds only two oxides, whose O vacancies were 0.3 and 0.9 eV too high."}, "notes": ["It is in an antiferromagnetic supercell of 64 atoms that repeats every 12.9 Å.", "In the compound the chemical potential of Mn is at most its element's, and wherever it is lower, the vacancy costs less by as much.", "Only the neutral defect was calculated, though in a crystal with a gap a charged one may cost less.", "The remaining notes are on the crystal's structure and ground state.", "r²SCAN can choose the wrong magnetic order, or give one to a crystal that really has none."], "caution": "The crystal's structure or ground state is in some doubt; see the notes after the results.", "values": {"formation_energy_with_its_atom_put_in_its_element_eV": 3.64, "the_same_with_no_atom_moved_eV": 3.79, "element_as": "antiferromagnetic δ-Mn (space group Im-3m, lower in r²SCAN than its usual form)", "change_of_net_moment_muB": 3.0}, "structure": {"cell": {"a": 4.133, "c": 6.767}, "sites": [["Mn", "2b", "1/3", "2/3", 0], ["Se", "2b", "1/3", "2/3", 0.3746]], "relaxed_in": "r²SCAN", "starting_structure": "a measured one from the Crystallography Open Database"}, "ground_state": {"method": "r²SCAN", "program": "dft", "energy_above_hull_meV_per_atom": 0, "magnetic_order": "antiferromagnetic"}, "notes_on_the_results": {"notes": ["Relaxing moves the nearest atoms: 4 Se by 0.06 Å inwards on average.", "The crystal's gap in r²SCAN is 2.38 eV, and the vacancy leaves 2.0 empty states about 0.1 eV above the valence band. Its filled levels lie up to about 0.1 eV above the valence band.", "A learned potential (PET-OMat) gave DFT its first guess. It also pushed the atoms around this vacancy to look for other minima, and the lowest that it reached in that way led DFT to a higher form. Seven further starting structures for DFT had a new bond between two of the vacancy's anions, or one anion moved into the empty site. Those gave no clearly lower form. Also relaxed: the same site from a pushed guess, 0.68 eV higher (its largest move is Mn's 2.18 Å and its shortest new contact is Mn–Se at 2.80 Å); the same site from a starting structure with bonded anions, 0.80 eV higher (its largest move is Se's 1.14 Å and its shortest new contact is Se–Se at 2.46 Å); the same site from a starting structure with bonded anions, 0.93 eV higher (its largest move is Se's 0.86 Å and its shortest new contact is Se–Se at 2.44 Å).", "The remaining notes are on the crystal's structure and ground state.", "In its magnetic order, a distortion strains the crystal by up to 0.5%, which is averaged out in the structure that is given.", "Without a U, the gap in r²SCAN of a compound with moments on an open d shell can be several times too narrow."]}, "run_times": {"this_property": ["The learned potential PET-OMat, relaxations of a supercell with a vacancy (63 atoms, 1 defect position): 32 s on 16 vCPUs (AMD EPYC).", "r²SCAN relaxation in a fixed cell, 10 runs (4 k-points, spin-polarised): from 62 s (63 atoms, 6 steps) to 4.3 min (63 atoms, 13 steps) on 16 vCPUs, summing to 23 min.", "r²SCAN single point, 9 runs (63 atoms, spin-polarised): from 21 s to 79 s (both of those: 4 k-points) on 16 vCPUs, summing to 6.2 min.", "r²SCAN single point, 2 runs (8 atoms, spin-polarised): 20 s (32 k-points) and 23 s (128 k-points) on 4 vCPUs (Intel Xeon).", "Together these used 7.9 vCPU-hours.", "Its runs, timed or not, include those on the perfect crystal, but not any shared ones behind its element's energy."]}}